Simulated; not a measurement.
{"formula": "SrNb2V2O11", "space_group": "Cm", "property": "Pockels effect", "method": {"name": "r²SCAN perturbation theory for χ⁽²⁾, the Raman tensors, the Born charges and the vibrations at Γ, in a clamped cell at 0 K and at low optical frequency", "program": "The DFT code, with our own scripts for combining those by Veithen, Gonze and Ghosez's formula", "known_error": "In our tests of χ⁽²⁾, from which the electrons' part follows, on 17 crystals with gaps over 1.5 eV in r²SCAN, a main entry was typically 15% from the one measured with infrared light and at worst 3 times it, in NaNO₂, and small entries were far rougher."}, "notes": ["The electrons' response keeps r²SCAN's own gap, which is about 2.7 eV on its k-mesh, though a mesh can miss the band edges. The electrons' part of r doesn't rest on the vibrations, and is given for its own best directions.", "Here x lies along a, and z is normal to a and b.", "The remaining notes are on the crystal's structure and ground state.", "In our tests on thirteen oxides of pentavalent V, the gap in r²SCAN was from 13% narrower than the measured one to 30% wider, and more often wider."], "structure": {"cell": {"a": 9.526, "b": 5.552, "c": 9.504, "beta": 109.22}, "sites": [["Sr", "2a", 0, 0, 0], ["Nb", "2a", 0.0863, 0, 0.3896], ["Nb", "2a", 0.8271, 0, 0.6116], ["V", "2a", 0.3659, 0, 0.185], ["V", "2a", 0.5735, 0, 0.8157], ["O", "2a", 0.2326, 0, 0.2714], ["O", "2a", 0.2718, 0, 1.0063], ["O", "2a", 0.5986, 0, -0.0057], ["O", "2a", 0.7466, 0, 0.7896], ["O", "2a", 0.9269, 0, 0.4687], ["O", "4b", 0.192, 0.2505, 0.5164], ["O", "4b", 0.4745, 0.2593, 0.2262], ["O", "4b", 0.4743, 0.2592, 0.7445]], "relaxed_in": "r²SCAN", "starting_structure": "a calculated one from the Open Quantum Materials Database"}, "values": {"largest_r_pm_per_V": null, "largest_n3r_pm_per_V": null, "largest_n3r_over_the_permittivity_along_the_field_pm_per_V": null, "largest_electrons_part_pm_per_V": 0.66, "refractive_indices_for_light_polarised": {"at θ = 1° from z and φ = 180° from x": 2.014, "at θ = 89° from z and φ = 0° from x": 2.182, "along b": 2.189}}, "ground_state": {"method": "r²SCAN", "program": "dft", "energy_above_hull_meV_per_atom": 0, "magnetic_order": "none"}, "notes_on_the_results": {"notes": ["No r is given. A vibration at Γ is imaginary, at 41i cm⁻¹, so in r²SCAN the crystal would distort, unless zero-point motion or heat holds it. The ions' response is given only at a minimum. That vibration's kinetic energy is 50% O and 42% Sr. Moving the atoms along the vibration at 41i cm⁻¹ would lower the space group to P1."]}, "run_times": {"this_property": ["r²SCAN DFPT Raman tensors and χ⁽²⁾ with their ground state (16 atoms, 48 k-points, further k-points of its own for the field's response): 1.8 min on 16 vCPUs (AMD EPYC).", "r²SCAN DFPT Γ-point phonons, permittivity and Born charges with their ground state (16 atoms, 64 k-points, further k-points of its own for the field's response): 40 s on 16 vCPUs (AMD EPYC).", "Together these used 40 vCPU-minutes."]}}